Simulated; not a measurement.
{"formula": "NiTi(PO4)2", "space_group": "R3", "property": "relaxed structure and formation energy", "method": {"name": "r²SCAN+U (U = 2.4 eV on Ni and 1.4 eV on Ti)", "program": "dft", "known_error": "On oxides and halides with a U in our tests, it missed measured formation enthalpies by 0.03 eV per atom and volumes by 1% on average. Its competing phases and elements may have used any of our builds. Put on one zero, their energies agreed within 0.13 meV per atom in nine of ten, but about one magnetic run in fifty ended in another state."}, "notes": ["A learned potential took the relaxation's first steps, and DFT finished it. No distortion of lower symmetry was looked for, except any that an order of spins or orbitals brings, so the crystal may be unstable against one.", "The hull is built from a list of measured and predicted phases of these elements, in the same method. Most of those were relaxed by a learned potential and then loosely by DFT, which in a few left the potential's cell as it was.", "The energies of the metals with a U, and of O₂, F₂ and Cl₂, each have a shift that is fitted to measured formation enthalpies.", "A label such as Ni1 counts that element's sites, in the structure's order.", "The formation energy is relative to Ni's fitted energy, Ti's fitted energy, black P (measured enthalpies usually start from red P or else from white P, which lies higher) and O₂'s fitted energy.", "The relaxed crystal is itself among the listed phases, one from the Materials Project.", "Its gap is called direct or indirect in the zone of the magnetic cell, which is twice as large as the crystal's primitive cell and folds its bands.", "In our tests on oxides of divalent Mn or Ni, the gap in r²SCAN with a U was mostly too narrow, by up to 1.8 eV.", "r²SCAN+U can choose the wrong magnetic order, or give one to a crystal that really has none."], "structure": {"cell": {"a": 8.543, "c": 20.365}, "sites": [["Ni", "3a", 0, 0, 0], ["Ni", "3a", 0, 0, 0.1381], ["Ni", "3a", 0, 0, 0.4992], ["Ti", "3a", 0, 0, 0.3527], ["Ti", "3a", 0, 0, 0.6427], ["Ti", "3a", 0, 0, 0.8556], ["P", "9b", 0.0379, 0.6681, 0.4149], ["P", "9b", 0.0387, 0.3714, 0.9121], ["O", "9b", 0.0062, 0.1923, 0.3073], ["O", "9b", 0.0044, 0.8109, 0.8096], ["O", "9b", 0.0196, 0.1822, 0.9234], ["O", "9b", 0.0177, 0.8373, 0.4236], ["O", "9b", 0.1303, 0.4626, 0.8504], ["O", "9b", 0.1592, 0.6924, 0.3556], ["O", "9b", 0.1659, 0.6895, 0.7357], ["O", "9b", 0.1641, 0.4907, 0.2425]], "relaxed_in": "r²SCAN+U (U = 2.4 eV on Ni and 1.4 eV on Ti)", "before_relaxation": {"source": "a calculated one from the Materials Project", "space_group": "R3", "cell": {"a": 8.61, "c": 20.557}, "sites": [["Ni", "3a", 0, 0, 0], ["Ni", "3a", 0, 0, 0.139], ["Ni", "3a", 0, 0, 0.4984], ["Ti", "3a", 0, 0, 0.352], ["Ti", "3a", 0, 0, 0.642], ["Ti", "3a", 0, 0, 0.8548], ["P", "9b", 0.0368, 0.667, 0.4142], ["P", "9b", 0.0382, 0.371, 0.9119], ["O", "9b", 0.0062, 0.1928, 0.3073], ["O", "9b", 0.0068, 0.8134, 0.8084], ["O", "9b", 0.0156, 0.1804, 0.9232], ["O", "9b", 0.0208, 0.8384, 0.4229], ["O", "9b", 0.1327, 0.4618, 0.8507], ["O", "9b", 0.154, 0.6851, 0.3543], ["O", "9b", 0.1649, 0.6848, 0.7363], ["O", "9b", 0.1662, 0.4894, 0.2417]]}}, "values": {"formation_energy_eV_per_atom": -2.514, "energy_above_hull_meV_per_atom": 23, "band_gap_eV": 2.7, "gap_is_direct": false, "least_direct_gap_eV": 2.72, "density_g_per_cm3": 3.44, "volume_Å3_per_atom": 11.92, "magnetic_order": "antiferromagnetic", "kind_of_order_is_decided_in_this_method": true, "net_moment_μB_per_formula_unit": 0.0, "dimensions_of_bonding": 3, "is_polar": true, "nearest_neighbours_Å": {"P–O": 1.48, "Ti–O": 1.86, "Ni–O": 1.97}, "neighbours": {"Ni1 and Ni3": "6 O at 2.08 to 2.15 Å", "Ni2": "6 O (3 at 1.97 and 3 at 2.08 Å) [NiO₆ octahedron, angles 79 to 100°]", "Ti1 and Ti3": "6 O at 1.86 to 2.06 Å [TiO₆ octahedron, uneven bonds, angles 76 to 98°]", "Ti2": "6 O (3 at 1.86 and 3 at 2.01 Å) [TiO₆ octahedron, angles 79 to 97°]", "P1 and P2": "4 O at 1.48 to 1.56 Å", "O1, O2 and O6": "1 P at 1.54 to 1.55 Å and 1 Ti at 1.86 to 1.88 Å (P–O–Ti 155°)", "O3, O4 and O8": "1 P at 1.55 to 1.56 Å, 1 Ti at 2.01 to 2.06 Å and 1 Ni at 2.13 to 2.15 Å", "O5": "1 P at 1.48 Å and 1 Ni at 1.97 Å (P–O–Ni 150°)", "O7": "1 P at 1.51 Å and 2 Ni at 2.08 Å"}, "shortest_distances_of_other_pairs_Å": {"Ni–Ni": 2.81, "Ni–Ti": 2.92}, "lowest_mixture_of_other_formulas": [{"formula": "TiP2O7", "space_group": "P2_1/c", "share_of_atoms": 0.417, "formation_energy_eV_per_atom": -2.761, "structure_is_by_analogy": true}, {"formula": "NiTi2O2(PO4)2", "space_group": "P2_1/c", "share_of_atoms": 0.312, "formation_energy_eV_per_atom": -2.706, "structure_is_from": "the Materials Project"}, {"formula": "Ni3(PO4)2", "space_group": "P2_1/c", "share_of_atoms": 0.271, "formation_energy_eV_per_atom": -1.996, "structure_is_from": "the Materials Project"}], "energy_above_that_mixture_meV_per_atom": 23}, "notes_on_the_results": {"notes": ["Through its 6 O, Ni1 shares faces with 1 Ni and 1 Ti, and corners with 6 P. Through its 6 O, Ni2 shares a face with 1 Ni, and corners with 6 P. Through its 6 O, Ni3 shares faces with 2 Ti, and corners with 6 P. Through its 6 O, each Ti shares a face with 1 Ni, and corners with 6 P. Through its 4 O, each P shares corners with 3 Ni and 3 Ti.", "Another structure of this formula, one from the Materials Project in space group P2_1/m, lies 9 meV per atom above the crystal.", "Occupations of the d shells' natural orbitals, out of 1 for each spin, with U = 2.4 eV on Ni and 1.4 eV on Ti: Ni1, majority 1.00 × 5 and minority 1.00 × 2, 0.99, 0.10 × 2; Ni2, majority 1.00 × 3, 0.99 × 2 and minority 1.00 × 3, 0.12 × 2; Ni3, majority 1.00 × 4, 0.99 and minority 1.00 × 2, 0.99, 0.11 × 2; Ti1, 0.27 × 2, 0.18 × 2, 0.15 in both spins. Other sites are left out."]}, "run_times": {"relaxation_and_ground_state": ["The learned potential PET-OMat, first guess at the structure, which DFT may not use (36 atoms): 12 s on 4 vCPUs (AMD EPYC).", "r²SCAN+U single point, 21 runs (spin-polarised): from 11 s (36 atoms, 3×3×3 k-mesh, light settings) to 58 s (72 atoms, 49 k-points) on 16 vCPUs (AMD EPYC), summing to 10 min.", "r²SCAN+U single point (36 atoms, 3×3×3 k-mesh, light settings): 20 s on 4 vCPUs (AMD EPYC).", "r²SCAN+U relaxation (36 atoms, 3×3×3 k-mesh, spin-polarised, 8 steps): 27 s on 16 vCPUs (AMD EPYC).", "r²SCAN+U single point with band energies, 2 runs (72 atoms, 49 k-points, spin-polarised): 2.2 min (bands at 25 k-points) and 2.6 min (bands at 41 k-points) on 16 vCPUs (AMD EPYC).", "Together these used 4.2 vCPU-hours."]}}